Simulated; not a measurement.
{"fragment": "CpH", "formula": "C5H6", "abbreviations": {"CpH": "cyclopentadiene, C5H6"}, "face": "tetragonal MoSi₂(110)", "about": "Part of a network of reactions for the thermal atomic layer deposition of MoSi2 on itself. The slab was cut from the crystal at rev-vdW-DF2's lattice (a = 3.215, c = 7.867 Å), and is 6.8 Å thick, with its lowest 50% of atoms held and Mo and Si outermost. In rev-vdW-DF2 its surface energy is 8% above that of the lowest face that was tried, (112), at chemical potentials midway between those of the film's equilibria with its two neighbouring solids. In rev-vdW-DF2's tests of this slab with Cl, CO and an adatom, a finer k-mesh than the energies' moved an energy of adsorption by up to 0.005 eV (0.2%), a wider cell (where the site was the same) by 0.007 eV (0.3%), and more held layers by 0.04 eV (2.1%), where the percentages are of those energies' mean size. The film is taken to be this form of the crystal, though it may grow in another, or be amorphous.", "method": "Plane-wave PAW DFT. rev-vdW-DF2 made the structures and vibrations, from starts that learned potentials proposed, and r²SCAN+rVV10, optB88-vdW and RPBE are single points on those structures. optB88-vdW is close kin to rev-vdW-DF2, so their agreement shows little, and RPBE has no dispersion, so it binds large fragments too weakly. A star marks what is adsorbed. Each fragment is alone in its cell on a clean face, where a film that grows is crowded and rough. Energies are electronic, with no zero-point energy unless they say so. The slab is Mo28Si56, with its lowest 42 atoms held, in a cell of 1.25 nm² by 25 Å, with a dipole correction. Its k-mesh is 2×2 shifted for structures and 3×3 for energies, which are extrapolated from a Gaussian smearing of 0.2 eV. Each energy had a search for lower electronic states. rev-vdW-DF2's also tested for a magnet, and the other methods have spin only where it found one. Free molecules and solids were relaxed in rev-vdW-DF2 too, in cells and meshes of their own, and each method has one cutoff for them and the slab. Atoms count as bonded within 1.22 times the sum of their covalent radii plus 0.1 Å, and hollows of different stacking aren't told apart. Wavenumbers are with the slab held still, so by the reduced mass the stretch of a bond to one of its atoms is too low, by up to about half where that atom is much the lighter.", "search": "The learned potential PET-MAD relaxed 112 starts, which were made by docking it at random sites. It then tried 96 changes to the lowest. Another learned potential relaxed 144 more starts. DFT relaxed 5 of the proposed structures.", "known_errors": ["Against 9 binding energies of H, O and small molecules on Ru, Rh and Ir, derived from measurements, the mean absolute error was 0.33 eV (29% of the mean size) in rev-vdW-DF2, 0.49 (43%) in r²SCAN+rVV10, 0.33 (29%) in optB88-vdW and 0.29 (25%) in RPBE. In rev-vdW-DF2, all of them were too strong. RPBE's error is mostly that of NH₃ and two alkanes, which it binds too weakly or not at all. In rev-vdW-DF2, 7 differences between them of over 0.2 eV (0.61 on average) were 25% off, and 100% had the right sign. So rev-vdW-DF2 missed our pass mark (0.2 eV and 25%, with differences under 50% off and 85% right in sign). Trends between faces are barely tested. No measured case had a halogen, a precursor or a large ligand, or was on Mo or a compound.", "A random 75 early fragments were searched again, about three times as hard and from another seed. In rev-vdW-DF2 that found a state over 0.1 eV lower (3% of a mean formation energy) in 6 of them, by at most 0.8 eV. The larger ones among them had had about 50 to 65 starts on PET-MAD, where later ones have 112."], "first_starts_that_became_something_else_on_PET-MAD": {"cyclo[CH(CH)CH2CHCH]*": 1, "cyclo[CCHCH2CHCH]* + H*": 1}, "adsorption_energy_eV": {"reaction": "CpH(g) → CpH*", "rev-vdW-DF2": -1.79, "r²SCAN+rVV10": -1.93, "optB88-vdW": -1.69, "RPBE": -0.44, "range": "1.49 eV, 102% of their mean size (0.24 eV without RPBE)", "signs": "agree"}, "formation_energy_eV": {"reaction": "5 CH4(g) → CpH* + 7 H2(g)", "rev-vdW-DF2": 4.21, "r²SCAN+rVV10": 4.84, "optB88-vdW": 4.28, "RPBE": 6.06, "range": "1.85 eV, 38% of their mean size (0.63 eV without RPBE)", "signs": "agree"}, "desorption": {"about": "Whole, by detailed balance with an ideal gas, assuming that every collision sticks with no barrier, on 15 sites a nm². It may react sooner. The adsorbate's atoms vibrate harmonically on a rigid slab, with imaginary modes and those under 50 cm⁻¹ raised to that, which understates the entropy of what is loosely bound.", "°C": [200, 300, 400], "rev-vdW-DF2_zero_point_change_on_adsorbing_eV": 0.03, "free_energy_of_adsorption_at_10_Pa_eV": {"rev-vdW-DF2": [-0.37, -0.08, 0.21], "r²SCAN+rVV10": [-0.5, -0.21, 0.08], "optB88-vdW": [-0.27, 0.02, 0.31]}, "log10_rate_constant_per_s": {"rev-vdW-DF2": [0.1, 3.3, 5.5], "r²SCAN+rVV10": [-1.4, 2.1, 4.5], "optB88-vdW": [1.1, 4.1, 6.2], "range": [2.5, 2.0, 1.7]}, "unbound_at_this_structure_or_too_weakly_bound_for_a_rate_in": ["RPBE"]}, "in_rev-vdW-DF2": {"bonded": "C to 1 Si (×2); C to 1 Mo (×2)", "bonds_to_the_slab_Å": {"C1–Si(s)": [1.94], "C3–Mo(s)": [2.35], "C5–Mo(s)": [2.41], "C10–Si(s)": [1.96]}, "own_bonds_Å": {"C1–C3": 1.51, "C3–C5": 1.41, "C5–C7": 1.51, "C1–C10": 1.54, "C7–C10": 1.54}, "bader_charge_e": -1.43, "bader_charges_e": {"C1": -0.57, "C3": -0.19, "C5": -0.17, "C7": 0.04, "C10": -0.59}, "work_function_eV": {"clean": 4.45, "with_it": 4.09}, "d_band_centre_of_the_bonded_atoms_when_clean_eV": -0.11, "largest_move_of_a_slab_atom_Å": 0.23, "wavenumbers_cm-1": "119 162 202 255 330 424 486 624 693 715 769 860 877 896 908 950 971 1009 1031 1055 1120 1134 1191 1235 1272 1366 1427 2877 2892 2906 2909 3047 3078", "poses_and_their_eV_above_it_on_the_structures_mesh": [["C to 1 Si (×2); C to 1 Mo (×2)", 0.0], ["C to 1 Mo (×2); C to 1 Si (×2)", 0.01], ["C to 1 Mo (×2); C to 1 Si (×2)", 0.12], ["C to 1 Mo (×4)", 0.6], ["C to 1 Mo (×2)", 0.63]], "structure_Å": "C1 0.00 0.00 1.92; H2 -0.69 -0.42 2.67; C3 0.29 1.47 2.09; H4 -0.49 2.17 2.42; C5 1.66 1.67 2.34; H6 2.03 2.60 2.78; C7 2.29 0.35 2.72; H8 2.19 0.19 3.82; H9 3.37 0.26 2.48; C10 1.41 -0.64 1.93; H11 1.41 -1.66 2.36; Si(s) -0.70 -0.15 0.12; Mo(s) 1.21 2.07 0.01; Si(s) 2.08 -0.60 0.10"}, "run_times": ["a search for a fragment's poses with the learned potential PET-MAD (95 atoms): 428 s on 16 vCPUs (AMD EPYC).", "relaxations with a learned potential, and not DFT (95 atoms): 17 s on one shared H100.", "rev-vdW-DF2 relaxation of a slab, 6 runs (84 to 95 atoms): 23 to 448 s each on 16 vCPUs (AMD EPYC, Intel Xeon).", "rev-vdW-DF2 single point on a slab, with a search for lower electronic states, 3 runs (84 to 95 atoms): 23 to 456 s each on 16 vCPUs (AMD EPYC, Intel Xeon).", "r²SCAN+rVV10 single point on a slab, with a search for lower electronic states, 2 runs (84 to 95 atoms): 89 to 116 s each on 16 vCPUs (AMD EPYC).", "optB88-vdW single point on a slab, with a search for lower electronic states, 2 runs (84 to 95 atoms): 34 to 125 s each on 16 vCPUs (AMD EPYC, Intel Xeon).", "RPBE single point on a slab, with a search for lower electronic states, 2 runs (84 to 95 atoms): 37 to 48 s each on 16 vCPUs (AMD EPYC).", "rev-vdW-DF2 force constants of an adsorbate by finite differences in the DFT code, 2 runs (95 atoms): 640 to 681 s each on 16 vCPUs (AMD EPYC, Intel Xeon)."]}